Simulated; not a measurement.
{"formula": "CdC4N2H4Cl2", "space_group": "C2/m", "property": "effective masses", "method": {"name": "r²SCAN+rVV10 without spin–orbit coupling or phonons, as the bare bands' conductivity masses, averaged over each edge's carriers at 300 K", "program": "The DFT code and BoltzTraP2 26.3.1", "known_error": "In our tests against HSE06 with spin–orbit coupling, r²SCAN's mean masses were 8% off for the electrons of 12 semiconductors and 13% off for the holes of nine, which were mostly too light."}, "notes": ["The layers lie in the bc plane.", "A carrier's mass is the harmonic mean over directions.", "The distance to the next band is the least at one k-point, among the states within 0.1 eV of the edge.", "Coordinates of k are in the reciprocal axes of the conventional cell.", "The remaining notes are on the crystal's structure and ground state.", "The gap in r²SCAN+rVV10 is typically 20 to 30% too narrow, by our tests."], "caution": "Some of these results are doubtful; see the notes after them.", "structure": {"cell": {"a": 11.722, "b": 7.524, "c": 3.725, "beta": 94.37}, "sites": [["Cd", "2a", 0, 0, 0], ["C", "8j", 0.0912, 0.4078, 0.9104], ["N", "4g", 0, 0.3164, 0], ["H", "8j", 0.1647, 0.3332, 0.8348], ["Cl", "4i", 0.1578, 0, 0.537]], "relaxed_in": "r²SCAN+rVV10", "starting_structure": "a measured one from the Crystallography Open Database"}, "values": {"electron_mass_mₑ": 1.9, "electron_masses_by_direction_mₑ": {"at 17° from the normal to the bc plane": 1.2, "along b": 2.8, "at 17° from c": 2.9}, "electron_mass_within_layers_mₑ": 2.7, "electron_density_of_states_mass_mₑ": 2.0, "effective_density_of_conduction_states_at_300_K_per_cm3": 6.8e+19, "conduction_bottom_at": "zone-boundary point k = (1, 0, −0.5)", "distance_to_the_next_conduction_band_eV": 1.1, "hole_mass_mₑ": 1.8, "hole_masses_by_direction_mₑ": {"along b": 1.2, "at 3° from the normal to the ab plane": 1.5, "at 3° from a": 8.6}, "hole_mass_within_layers_mₑ": 1.3, "hole_density_of_states_mass_mₑ": 2.9, "effective_density_of_valence_states_at_300_K_per_cm3": 1.2e+20, "valence_top_at": "Γ", "distance_to_the_next_valence_band_eV": 0.13}, "ground_state": {"method": "r²SCAN+rVV10", "program": "dft", "energy_above_hull_meV_per_atom": 196, "magnetic_order": "none"}, "notes_on_the_results": {"notes": ["HSE06 puts the valence top at zone-boundary point k = (1, 0, 0), so the holes' masses may differ from these."]}, "run_times": {"this_property": ["r²SCAN+rVV10 single point with band energies, 5 runs (13 atoms, 54 k-points): from 5 s (bands at 97 k-points) to 10 s (bands at 320 k-points) on 16 vCPUs (AMD EPYC), summing to 39 s.", "BoltzTraP2, band interpolation and Boltzmann transport (13 atoms, 3 bands, 622 irreducible k-points): 6 s on 4 vCPUs (Intel Xeon).", "Together these used 11 vCPU-minutes."]}}